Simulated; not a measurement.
{"formula": "BaAu2GaGe", "space_group": "P4/nmm", "property": "relaxed structure and formation energy", "method": {"name": "r²SCAN", "program": "our DFT code", "known_error": "On alloys and other crystals with few anions or none in our tests, it missed measured formation enthalpies by 0.05 eV per atom and volumes by 1.5% on average. Its competing phases and elements may have used any of our builds. Put on one zero, their energies agreed within 0.13 meV per atom in nine of ten, but about one magnetic run in fifty ended in another state."}, "notes": ["A learned potential took the relaxation's first steps, and DFT finished it. No distortion of lower symmetry was looked for, except any that an order of spins or orbitals brings, so the crystal may be unstable against one.", "The values with spin–orbit coupling rest on a further run, with no atom moved. All the others leave it out. In our tests on six compounds, our DFT code and VASP differed by 0.01 eV per atom on average in the coupling's effect on the formation energy.", "The hull is built from a list of measured and predicted phases of these elements, in the same method. Most of those were relaxed by a learned potential and then loosely by DFT, which in a few left the potential's cell as it was.", "In our tests the cohesive energies of 22 transition metals missed by 0.4 eV per atom on average, and a compound carries its elements' errors in proportion.", "The states at the Fermi level are averaged over about 0.1 eV.", "A label such as Au1 counts that element's sites, in the structure's order.", "The formation energy is relative to bcc Ba, fcc Au, α-Ga and diamond Ge.", "Our list of phases has no other structure of this formula, so none was compared."], "values": {"formation_energy_eV_per_atom": -0.576, "energy_above_hull_meV_per_atom": 16, "cohesive_energy_eV_per_atom": 3.7, "band_gap_eV": 0.0, "states_at_fermi_level_per_eV_per_atom": 0.47, "unenhanced_sommerfeld_coefficient_mJ_per_K2_per_mol_of_atoms": 1.11, "density_g_per_cm3": 9.78, "volume_Å3_per_atom": 22.88, "magnetic_order": "none", "formation_energy_with_spin_orbit_eV_per_atom": -0.591, "band_gap_with_spin_orbit_eV": 0.0, "states_at_fermi_level_with_spin_orbit_per_eV_per_atom": 0.47, "dimensions_of_bonding": 3, "is_polar": false, "nearest_neighbours_Å": {"Au–Ga": 2.64, "Au–Ge": 2.69, "Ba–Ge": 3.44}, "neighbours": {"Ba": "4 Ge at 3.44 Å, 9 Au (4 at 3.52, 4 at 3.57 and 1 at 3.77 Å) and 5 Ga (4 at 3.64 and 1 at 3.77 Å)", "Au1": "4 Ga at 2.64 Å, 4 Au at 3.35 Å and 4 Ba at 3.52 Å", "Au2": "1 Ga at 2.65 Å, 4 Ge at 2.69 Å and 5 Ba (4 at 3.57 and 1 at 3.77 Å)", "Ga": "5 Au (4 at 2.64 and 1 at 2.65 Å) and 5 Ba (4 at 3.64 and 1 at 3.77 Å)", "Ge": "4 Au at 2.69 Å, 4 Ge at 3.35 Å and 4 Ba at 3.44 Å"}, "lowest_mixture_of_other_formulas": [{"formula": "BaAu3Ga2", "space_group": "Cmcm", "share_of_atoms": 0.6, "formation_energy_eV_per_atom": -0.591, "structure_is_from": "Alexandria"}, {"formula": "Ba2AuGe3", "space_group": "Fmmm", "share_of_atoms": 0.194, "formation_energy_eV_per_atom": -0.731, "structure_is_from": "OQMD"}, {"formula": "Ba4Au3Ge20", "space_group": "Pm-3n", "share_of_atoms": 0.114, "formation_energy_eV_per_atom": -0.365, "structure_is_from": "the Materials Project"}, {"formula": "BaAu3Ge", "space_group": "P4/nmm", "share_of_atoms": 0.091, "formation_energy_eV_per_atom": -0.582, "structure_is_by_analogy": true}], "energy_above_that_mixture_meV_per_atom": 16}, "structure": {"origin_choice": 2, "cell": {"a": 4.738, "c": 10.193}, "sites": [["Ba", "2c", 0.25, 0.25, 0.2554], ["Au", "2a", 0.75, 0.25, 0], ["Au", "2c", 0.25, 0.25, 0.6248], ["Ga", "2c", 0.25, 0.25, 0.8853], ["Ge", "2b", 0.75, 0.25, 0.5]], "relaxed_in": "r²SCAN", "before_relaxation": {"source": "a calculated one from the Open Quantum Materials Database", "space_group": "P4/nmm", "origin_choice": 2, "cell": {"a": 4.756, "c": 10.404}, "sites": [["Ba", "2c", 0.25, 0.25, 0.2548], ["Au", "2a", 0.75, 0.25, 0], ["Au", "2c", 0.25, 0.25, 0.6255], ["Ga", "2c", 0.25, 0.25, 0.8814], ["Ge", "2b", 0.75, 0.25, 0.5]]}}, "notes_on_the_results": {"notes": ["No lower state came from starting with parallel spins."]}, "run_times": {"relaxation_and_ground_state": ["The learned potential PET-MAD, first guess at the structure, which DFT may not use (10 atoms): 12 s on 4 vCPUs (AMD EPYC).", "Our DFT code, r²SCAN single point, 5 runs (10 atoms): from 11 s (144 k-points, light settings) to 25 s (384 k-points) on 4 vCPUs (AMD EPYC), summing to 83 s.", "Our DFT code, r²SCAN relaxation (10 atoms, 192 k-points, 6 steps): 7 s on 16 vCPUs (AMD EPYC).", "Our DFT code, r²SCAN single point with band energies (10 atoms, 196 k-points, bands at 121 k-points): 12 s on 16 vCPUs (AMD EPYC).", "Our DFT code, r²SCAN single point with density of states (10 atoms, 72 k-points, 576-point k-mesh for the density of states): 24 s on 4 vCPUs (AMD EPYC).", "Our DFT code, r²SCAN+SOC single point with density of states (10 atoms, 72 k-points, 576-point k-mesh for the density of states): 25 s on 16 vCPUs (AMD EPYC).", "Together these used 20 vCPU-minutes."]}}